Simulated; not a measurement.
{"formula": "K2Pt(CN)4Cl2", "space_group": "P2_1/c", "property": "refractive index and optical absorption", "method": {"name": "r²SCAN by independent particles, moved to HSE06's gap, without excitons, local fields, phonons or spin–orbit coupling", "program": "dft", "known_error": "In our tests on 54 crystals with direct gaps over 1.2 eV, it missed the refractive index measured below the gap by 3% on average, while Abbe numbers were about a quarter too high, and absorption near the edge was often only half the measured."}, "notes": ["If p, d or f levels of Pt form a band edge, spin–orbit coupling mixes them, which can brighten a weak or forbidden transition, though not one that parity forbids, and can shrink the spread between polarisations.", "If this gap lies between the filled and the empty d levels of Pt, excitations within that shell can absorb light far below it.", "The onsets share the error of HSE06's gap. We have no test on such crystals, and in our tests on nine compounds of Pd, Pt or Ir without moments, none an oxide, fluoride or chloride, HSE06 missed the measured gap by 0.3 eV on average, either way.", "The remaining notes are on the crystal's structure and ground state.", "In our tests on compounds of Rh, Ir, Pd, Pt or Au with oxygen or a halogen, the gap in r²SCAN was typically 30 to 50% narrower than HSE06's, which may itself be too wide."], "structure": {"cell": {"a": 7.131, "b": 8.98, "c": 8.534, "beta": 106.37}, "sites": [["K", "4e", 0.4838, 0.2271, 0.3742], ["Pt", "2a", 0, 0, 0], ["C", "4e", 0.1945, 0.5517, 0.7127], ["C", "4e", 0.2057, 0.5399, 0.3864], ["N", "4e", 0.315, 0.5787, 0.832], ["N", "4e", 0.3317, 0.5614, 0.3283], ["Cl", "4e", 0.1087, 0.2493, 0.037]], "relaxed_in": "r²SCAN", "starting_structure": "a measured one from the Crystallography Open Database"}, "values": {"refractive_index_at_long_wavelengths": 1.72, "electronic_permittivity": 2.97, "refractive_index_at_589_nm": 1.76, "refractive_index_at_589_nm_by_polarisation": {"along c": 1.71, "perpendicular to the bc plane": 1.76, "along b": 1.8}, "birefringence_at_long_wavelengths": 0.066, "birefringence_at_589_nm": 0.09, "abbe_number": 29, "onset_of_direct_absorption_at_1_per_μm_eV": 4.32, "onset_above_band_gap_eV": 0.35, "onset_of_direct_absorption_at_10_per_μm_eV": 5.13, "direct_absorption_at_589_nm_per_μm": 0, "efficiency_of_an_ideal_solar_cell_0.5_μm_thick_by_direct_absorption_percent": 0.0}, "ground_state": {"method": "r²SCAN", "program": "dft", "energy_above_hull_meV_per_atom": 360, "magnetic_order": "none"}, "notes_on_the_results": {"notes": ["Every transition is moved up by 1.12 eV, which makes the least direct gap 3.97 eV, as in HSE06. That is also its band gap.", "The transition across r²SCAN's least direct gap, at Γ, is forbidden or nearly so: its Kane energy 2|p|²/m is under 0.01 eV. The first transition at that point whose mean Kane energy is 1 eV or more lies 1.16 eV higher.", "Direct absorption that is under 1 per μm, but can still matter in a thick piece, begins at the least direct gap of 3.97 eV.", "Some polarisation reaches 1 per μm at 4.28 eV, and at 4.67 eV all of them do, a spread of 0.39 eV. The first polarisation lies along b and the last nearly perpendicular to the ab plane, 90° apart. In between, the strongest absorption falls back to 0.27 per μm, at 4.50 eV.", "Up to 11 eV, the mean ε₂, smoothed by 0.1 eV, has peaks of 3.5 at 5.7 eV, 2.6 at 6.9 eV, 4.9 at 8.2 eV and 4.5 at 9.2 eV."]}, "run_times": {"this_property": ["HSE06 single point with band energies (26 atoms, 24 k-points, bands at 5 k-points): 15 s on 32 vCPUs (AMD EPYC).", "r²SCAN single point with independent-particle optics (26 atoms, 36 k-points, 197 bands, k·p interpolation between the k-points): 2.2 min on 4 vCPUs (AMD EPYC).", "r²SCAN single point with independent-particle optics (26 atoms, 36 k-points, 1 k-point for the optics, 57 empty bands): 14 s on 16 vCPUs (AMD EPYC).", "Together these used 21 vCPU-minutes."]}}